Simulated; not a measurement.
{"formula": "Li2MnNpCl8", "space_group": "P2/m", "property": "effective masses", "method": {"name": "r²SCAN+U+rVV10 without spin–orbit coupling or phonons, as the bare bands' conductivity masses, averaged over each edge's carriers at 300 K", "program": "The DFT code and BoltzTraP2 26.3.1"}, "notes": ["A carrier's mass is the harmonic mean over directions.", "The distance to the next band is the least at one k-point, among the states within 0.1 eV of the edge.", "The moments are held in their order, which a real crystal may have lost at 300 K. Another order, even of nearly the same energy, can halve or double a heavy mass.", "Values are capped at 50 mₑ. A heavier mass is only rough, and the interpolation's noise can make it far too light.", "These masses can depend strongly on the U, and with the same U two codes differed by a quarter in one of our tests. Real carriers in such a crystal may hop as small polarons, which are left out.", "In reality an actinide's 5f bands are much changed by spin–orbit coupling and by correlation, which are left out, so the figures for any edge that is made of them are only a rough guide.", "The remaining notes are on the crystal's structure and ground state.", "A partly filled 5f shell has several states in r²SCAN, and a calculation can end in one that is up to 0.1 eV per atom above the lowest, with another gap and another ranking of the magnetic orders.", "The ground state's moments on neptunium are the spins alone, without the orbital moments that spin–orbit coupling brings. The real moments on neptunium, and their order, may be quite different, or they may vanish.", "r²SCAN puts the filled 5f levels of neptunium too high and the empty ones too low, so the real gap may be much wider than r²SCAN's, as it was by 1.5 to 2 eV in our tests of three dioxides.", "r²SCAN+U+rVV10 can choose the wrong magnetic order, or give one to a crystal that really has none."], "caution": "Some of these results are doubtful; see the notes after them.", "values": {"electron_mass_mₑ": 8.5, "electron_masses_by_direction_mₑ": {"along b": 2.9, "at 2° from c": "over 50", "at 2° from the normal to the bc plane": "over 50"}, "electron_density_of_states_mass_mₑ": 11, "effective_density_of_conduction_states_at_300_K_per_cm3": 9e+20, "distance_to_the_next_conduction_band_of_its_spin_eV": 0.03, "hole_mass_mₑ": 6.6, "hole_masses_by_direction_mₑ": {"along b": 2.7, "along [101]": 12, "along [10−1]": "over 50"}, "hole_density_of_states_mass_mₑ": 7.6, "effective_density_of_valence_states_at_300_K_per_cm3": 5.3e+20, "distance_to_the_next_valence_band_of_its_spin_eV": 0.16}, "structure": {"cell": {"a": 5.921, "b": 7.659, "c": 6.183, "beta": 93.59}, "sites": [["Li", "2i", 0, 0.2213, 0], ["Mn", "1g", 0.5, 0, 0.5], ["Np", "1h", 0.5, 0.5, 0.5], ["Cl", "2m", 0.2343, 0, 0.1805], ["Cl", "2n", 0.2238, 0.5, 0.1609], ["Cl", "4o", 0.2668, 0.2485, 0.669]], "relaxed_in": "r²SCAN+U+rVV10 (U = 1.7 eV on Mn)", "starting_structure": "a calculated one from the Alexandria database"}, "ground_state": {"method": "r²SCAN+U+rVV10", "program": "dft", "energy_above_hull_meV_per_atom": 31, "magnetic_order": "antiferromagnetic"}, "notes_on_the_results": {"notes": ["Electrons: 2.86 mₑ along b, 940 at 2° from c and 2200 at 2° from the normal to the bc plane, with a harmonic mean of 8.53. Their density-of-states mass, with all bands and valleys, is 10.9 mₑ. At the edge's own wavevector, the next band of its spin lies 0.15 eV higher. Among the states within 0.1 eV of the edge, that vertical distance falls to about 0.03 eV.", "Holes: 2.73 mₑ along b, 12.4 along [101] and 170 along [10−1], with a harmonic mean of 6.62. Their density-of-states mass, with all bands and valleys, is 7.65 mₑ. At the edge's own wavevector, the next band of its spin lies 0.30 eV lower. Among the states within 0.1 eV of the edge, that vertical distance falls to about 0.16 eV.", "The gap of these bands, 1.49 eV, is well under HSE06's, 2.61, so their edges may be other states than the real ones, or have other shapes.", "The magnetic cell is twice as large as the crystal's primitive cell. That folds the bands, so the next band can be the same one, brought from another wavevector.", "The remaining notes are on the crystal's structure and ground state.", "The crystal's relaxation began in space group P-1 with 12 atoms in the primitive cell, and ended within 0.03 Å of the higher symmetry of space group P2/m."], "on_the_method": {"known_error": "We have no test on magnets or on bands as narrow as its electrons' and holes', whose masses depend strongly on the functional and the U, and whose real carriers often hop as small polarons."}}, "run_times": {"this_property": ["r²SCAN+U+rVV10 single point with band energies, 5 runs (24 atoms, 80 k-points, spin-polarised): from 2.4 min (bands at 1 k-point) to 9.3 min (bands at 320 k-points) on 16 vCPUs (Intel Xeon), summing to 30 min.", "BoltzTraP2, band interpolation and Boltzmann transport (24 atoms, 16 bands, 298 irreducible k-points): 7 s on 4 vCPUs (AMD EPYC).", "Together these used 8.0 vCPU-hours."]}}